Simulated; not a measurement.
{"formula": "K2(OH)Br", "space_group": "P2_1/m", "property": "point defect", "of": {"defect": "interstitial Br"}, "method": {"name": "r²SCAN supercell at one k-point, searched from several starting structures in PBEsol, corrected for its size, and set against HSE06's band edges", "program": "VASP 6.6.1, with our DFT code for the band edges and the permittivity, and pydefect 0.10.1 for the correction"}, "notes": ["Charges from +1 to −1 were calculated, in a supercell of 50 atoms whose images lie 10.0 Å apart. There, at one mean-value k-point, away from Γ, VASP relaxed twelve defect structures with PBEsol, and then, with r²SCAN, the best at each charge that the defect held. A relaxation stops, often at its first step in the second functional, once it is predicted to gain under 4 meV more in the first or 8 meV in the second, and that gain is counted. One that runs out of steps may have up to 50 meV left. The size correction (after Kumagai and Oba) uses a static permittivity of 5.4 to 6.2 by axis.", "Only its likeliest places were calculated, so a lower one may have been missed. Only the nearest neighbours are listed, so longer bonds may be left out.", "The remaining notes are on the crystal's structure and ground state.", "The gap in r²SCAN is typically 20 to 30% too narrow, by our tests."], "caution": "Some of these results are doubtful; see the notes after them.", "values": {"stable_charges": null, "transition_levels": null, "formation_energy_with_fermi_level_at_valence_band_top_eV": null, "formation_energy_with_fermi_level_in_mid_gap_eV": null}, "structure": {"cell": {"a": 6.71, "b": 4.248, "c": 8.47, "beta": 108.15}, "sites": [["K", "2e", 0.205, 0.25, 0.3818], ["K", "2e", 0.2098, 0.25, 0.966], ["O", "2e", 0.8135, 0.25, 0.8281], ["H", "2e", 0.6622, 0.25, 0.7887], ["Br", "2e", 0.6784, 0.25, 0.3]], "relaxed_in": "r²SCAN", "starting_structure": "a calculated one from the Materials Project"}, "ground_state": {"method": "r²SCAN", "program": "our DFT code", "energy_above_hull_meV_per_atom": 3, "magnetic_order": "none"}, "notes_on_the_results": {"notes": ["The band edges are HSE06's, by our DFT code, 5.2 eV apart. Aligned by the mean electrostatic potential, HSE06's valence-band top lies 0.74 eV below r²SCAN's, and its conduction-band bottom 0.17 eV above r²SCAN's, whose gap is 4.26 eV with the supercell's settings. Unless it is said below, a deep level stays put while those edges move, so its depth changes by that edge's shift.", "The defect's levels aren't settled, since at a charge of −1 the whole cell rearranged. Started from the same rearrangement, the perfect supercell gains nothing that matters in PBEsol, so the rearrangement is the defect's own, and reaches too far for this cell.", "The study goes on without counting those runs of the defect, so none of the numbers below is settled. As the Fermi level rises through the gap, the defect's charge goes from +1 to 0, then −1. (+1/0) isn't settled: it comes out 0.85 eV above the valence-band top and 4.32 eV below the conduction-band bottom, but would move towards the trapped hole's level by as much as that one is too deep. The crossing (+1/−1) doesn't depend on that, and lies 1.93 eV above the valence-band top. (0/−1) lies 3.00 eV above the valence-band top and 2.17 eV below the conduction-band bottom: its hole traps itself on a single O (one with 1 H and 5 K neighbours). That comes from the closed shell's own orbital, counted from the band edge, which avoids the self-interaction that spreads such a carrier. This level moves with that edge, so HSE06's shift is no part of its depth.", "At a charge of −1, it has 2 H at 2.25 to 2.58 Å and 3 K at 2.84 to 3.09 Å, and one K atom has moved 0.9 Å away from it. At a charge of +1, it has 1 O at 2.01 Å, 1 H at 2.25 Å and 1 Br at 2.57 Å, and one H atom has moved 1.1 Å away from it. At a charge of 0 the defect has the trapped hole. 70% of its orbital is on one O, with 23% in all on two Br nearby. The O's bond to H, of 0.97 Å, hardly changes, and its 5 bonds to K, of 2.50 to 2.95 Å, change by between −0.06 and +2.11 Å. The O moves 1.82 Å relative to those neighbours.", "Formation energy, not settled: 2.63 eV with the Fermi level in mid-gap (1.78 eV at the valence-band top and 0.46 eV at the conduction-band bottom), under the conditions of growth that favour the defect most, with a chemical potential, counted from the element at 0 K, of −1.95 eV for Br, in equilibrium with O₂ gas at 1000 K and 1 bar, solid KBr from the Materials Project, solid KOH from the Materials Project and solid KOH·H₂O from the Materials Project. Under the conditions that favour it least, it costs 2.03 eV more. These energies put the crystal 3 meV per atom above its competing phases of other formulas, which is within the functional's error, so it is taken as level with them, which narrows the chemical potentials' range or fixes them.", "At a charge of 0 the defect can capture an electron from the conduction-band bottom, which frees 2.17 eV. Its luminescence isn't settled, since its levels aren't, so these numbers are only for information. The atoms then rearrange, by 28.3 amu^½ Å in mass-weighted distance, and give 1.15 eV to phonons, so the emission peaks at 1.01 eV. Of that relaxation, 0.40 eV is the correction for the cell's size, mostly for the ions' polarisation beyond it. The motion and its forces are only those within the cell. An atom moves by 1.5 Å or more, so that distance is too long if a like site lies nearer. By the forces that set off that motion, the phonons' mean energy is 29 meV, and so the Huang–Rhys factor is 40. That makes the band 0.43 eV wide at half its height in the cold, and 0.60 eV at 300 K. The two states' parabolas cross 0.22 eV up, which is the classical barrier to capture without light. Any error in HSE06's gap passes into these energies.", "At a charge of −1 at least one starting structure didn't settle, or rearranged the whole cell, and is left out.", "These further numbers aren't settled. Another state at a charge of −1 isn't counted, since the whole cell rearranged. If it is counted, then by r²SCAN's own states, at +1, 0 and −1, without the trapped one, (0/−1) lies 1.82 eV above the valence-band top."], "on_the_method": {"known_error": "This sort of defect wasn't checked systematically, but donors' levels deeper than 0.1 eV were 0.4 eV from measured ones on average, and anion vacancies' 0.6 eV; formation energies were 0.5 eV off for Schottky and Frenkel pairs, nearly all in halides, and a like calculation of neutral oxygen vacancies was 0.8 eV off."}}, "run_times": {"this_property": ["Our DFT code, r²SCAN single point (10 atoms, 36 k-points): 10 s on 4 vCPUs (Intel Xeon).", "Our DFT code, HSE06 single point with band energies (10 atoms, 30 k-points, bands at 3 k-points): 43 s on 16 vCPUs (Intel Xeon).", "Our DFT code, r²SCAN single point with band energies (10 atoms, 96 k-points, bands at 4 k-points): 13 s on 4 vCPUs (Intel Xeon).", "Our DFT code, r²SCAN DFPT Γ-point phonons, permittivity and Born charges with their ground state (10 atoms, 36 k-points, further k-points of its own for the field's response): 19 s on 16 vCPUs (AMD EPYC).", "pydefect, finite-size charge corrections, 20 runs: 1 to 3 s each on 4 vCPUs (AMD EPYC), summing to 40 s.", "Its runs, timed or not, include those on the perfect crystal, and any on an element, but not those behind its hull of competing phases."]}}